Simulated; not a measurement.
{"formula": "LaSe2", "space_group": "P2_1/c", "property": "point defect", "of": {"defect": "Sb on Se's site", "site": ["Se", "4e", 0.4978, 0.6762, 0.384]}, "method": {"name": "HSE06 supercell at one k-point, with the atoms held where r²SCAN+rVV10 left them after a search in PBEsol, and corrected for its size", "program": "VASP 6.6.1, with our DFT code for the band gap and the permittivities, our DFT code for the step to the valence-band top, and pydefect 0.10.1 for the correction", "known_error": "Only two deep acceptors' levels were checked, which were 0.06 and 0.13 eV deeper than measured. Any check of this hybrid's levels against measurement, here or in the notes, used r²SCAN's step from the supercell's highest filled level to the valence-band top. None was repeated with the hybrid's own step, which is used here. That step is calculated in our DFT code, and is taken to be the same in VASP."}, "notes": ["Charges from +1 to −1 were calculated, in a supercell of 48 atoms whose images lie 12.0 Å apart. There, at one mean-value k-point, away from Γ, VASP relaxed seven defect structures with PBEsol, and then, with r²SCAN+rVV10, the best at each charge that the defect held. A relaxation stops, often at its first step in the second functional, once it is predicted to gain under 4 meV more in the first or 8 meV in the second, and that gain is counted. One that runs out of steps may have up to 50 meV left. The size correction (after Kumagai and Oba) uses a static permittivity of 17 to 41 by axis. Of two sites it is on the one that is lowest at a charge of −1, by 2.20 eV in PBEsol. Its other charges were started only there, and on another site its levels may differ.", "Only the nearest neighbours are listed, so longer bonds may be left out."], "caution": "Some of these results are doubtful; see the notes after them.", "values": {"host_band_gap_eV": 0.68, "stable_charges": [0, -1], "transition_levels": [{"charges": "0/-1", "above_valence_band_eV": null, "below_conduction_band_eV": null}]}, "structure": {"cell": {"a": 8.585, "b": 4.262, "c": 8.516, "beta": 90.16}, "sites": [["La", "4e", 0.2236, 0.2211, 0.3727], ["Se", "4e", 0.1344, 0.7418, 0.1253], ["Se", "4e", 0.4978, 0.6762, 0.384]], "relaxed_in": "r²SCAN+rVV10", "starting_structure": "a calculated one from the Materials Project"}, "ground_state": {"method": "r²SCAN+rVV10", "program": "our DFT code", "energy_above_hull_meV_per_atom": 0, "magnetic_order": "none"}, "notes_on_the_results": {"notes": ["VASP then ran HSE06 on three of the defect's structures and on the perfect cell, with the atoms held. Those are the states that were stable in r²SCAN or might become so, and the hybrid hasn't tested any other charge. The valence-band top is the perfect cell's highest level, moved by HSE06's own step from its k-point to the true top, and the gap of 0.7 eV is HSE06's by our DFT code. The step from the perfect cell's highest filled level to the valence-band top is 0.46 eV, by two HSE06 runs in our DFT code on r²SCAN+rVV10's structures: the perfect supercell at its one k-point, and the crystal's own cell on a k-mesh. Having only one k-point shifts that level, usually downwards through the exact exchange, and counting the step from it cancels that error.", "A carrier is widely spread in the hybrid. In so small a cell its exchange with itself and the size correction then make its level too deep, so that isn't settled. In our tests such acceptors came out 0.15 to 0.35 eV deeper than measured.", "As the Fermi level rises through the gap, the defect's charge goes from 0 to −1. (0/−1) isn't settled, and came out 0.04 eV above the valence-band top and 0.64 eV below the conduction-band bottom. No positive state was found to be stable in the gap (though the crossing (+1/0) lies only 0.24 eV inside the valence band).", "Counting from the valence-band top, the study from r²SCAN+rVV10's energies, in the same gap, has (0/−1) not settled.", "At a charge of −1, it has 4 Se at 2.70 to 2.96 Å and 1 La at 3.25 Å, where Se had 2 Se at 2.48 to 3.12 Å and 1 La at 3.05 Å. At a charge of 0, with one unpaired electron and 57% of the atoms' spin on three Se, it has 4 Se at 2.69 to 2.96 Å and 1 La at 3.27 Å, where Se had 2 Se at 2.48 to 3.12 Å and 1 La at 3.05 Å.", "At a charge of 0 a carrier has a wide orbital, which in so small a cell gains up to 0.10 eV too much by exchange with itself, so it may be bound that much less. At a charge of 0 the structure wasn't relaxed in the hybrid, and may spread the hole too far in so polar a crystal, so its level may be deeper.", "Much of the conduction-band bottom lies on La, whose 4f levels r²SCAN+rVV10 misplaces, so the defect's levels are less sure than usual.", "The remaining notes are on the crystal's structure and ground state.", "In r²SCAN+rVV10, a gap as narrow as this crystal's is often half the real one, or less."]}, "run_times": {"this_property": ["Our DFT code, r²SCAN single point, 2 runs (12 atoms): 10 s (36 k-points) and 18 s (108 k-points) on 4 vCPUs (AMD EPYC).", "Our DFT code, r²SCAN single point with band energies (12 atoms, 72 k-points, bands at 147 k-points): 20 s on 16 vCPUs (AMD EPYC).", "Our DFT code, r²SCAN single point with band energies, 3 runs (12 atoms, 72 k-points): from 13 s (bands at 4 k-points) to 19 s (bands at 31 k-points) on 4 vCPUs (AMD EPYC), summing to 49 s.", "Our DFT code, HSE06 single point with band energies (12 atoms, 72 k-points, bands at 2 k-points): 6.6 min on 16 vCPUs (AMD EPYC).", "Our DFT code, r²SCAN DFPT Γ-point phonons, permittivity and Born charges with their ground state (12 atoms, 72 k-points, 270-point k-mesh for the density and further k-points of its own for the field's response): 4.4 min on 16 vCPUs (AMD EPYC).", "pydefect, finite-size charge corrections, 25 runs: 2 to 3 s each on 4 vCPUs, summing to 52 s.", "Our DFT code, HSE06 single point of the perfect supercell for the step to the valence-band top (48 atoms, 1 k-point): 43 s on 16 vCPUs (Intel Xeon).", "Our DFT code, HSE06 single point with band edges for the step to the valence-band top (12 atoms, 54 k-points): 32 s on 16 vCPUs (Intel Xeon).", "Its runs, timed or not, include those on the perfect crystal, and the semilocal search for the defect's structures."]}}